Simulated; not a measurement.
{"formula": "Cs2AgSbCl6", "space_group": "Fm-3m", "property": "relaxed structure and ground state", "method": {"name": "RPBE", "program": "dft", "in_general": "The crystal is relaxed with density functional theory in a plane-wave PAW code, using RPBE, a GGA functional, with spin. DFT starts from a learned potential's guess (PET-MAD or PET-OMat) where that lies near the starting structure, and from the starting structure too where the guess goes far. A few collinear magnetic orders are tried wherever a moment survives, and the relaxation keeps the starting symmetry unless such an order lowers it. All this is at 0 K, for perfectly ordered crystals, without zero-point energy, spin–orbit coupling, a Hubbard U or long-range dispersion forces."}, "structure": {"cell": {"a": 11.169}, "sites": [["Cs", "8c", 0.25, 0.25, 0.25], ["Ag", "4a", 0, 0, 0], ["Sb", "4b", 0.5, 0.5, 0.5], ["Cl", "24e", 0.2575, 0, 0]], "relaxed_in": "RPBE", "starting_structure": "a measured one from the Crystallography Open Database", "before_relaxation": {"space_group": "Fm-3m", "cell": {"a": 10.664}, "sites": [["Cs", "8c", 0.25, 0.25, 0.25], ["Ag", "4a", 0, 0, 0], ["Sb", "4b", 0.5, 0.5, 0.5], ["Cl", "24e", 0.2537, 0, 0]]}}, "values": {"volume_Å3_per_atom": 34.83, "density_g_per_cm3": 3.38, "formation_energy_eV_per_atom": -1.279, "band_gap_eV": 1.64, "least_direct_gap_eV": 2.44, "magnetic_order": "none"}, "measured": ["Measured at 213 K: a = 10.664 Å (Tran et al., Materials Horizons, 2017; COD 1546185). The relaxed volume is 14.9% larger. In the measured cell, the relaxed fractional coordinates put every atom within 0.05 Å of its measured place."], "notes_on_the_results": {"notes": ["Relaxed Cs₂AgSbCl₆: space group Fm-3m, 10 atoms in the primitive cell, 34.83 Å³ per atom, 3.38 g/cm³", "Neighbours: Cs has 12 Cl at 3.95 Å [CsCl₁₂ cuboctahedron]. Ag has 6 Cl at 2.88 Å [AgCl₆ octahedron]. Sb has 6 Cl at 2.71 Å [SbCl₆ octahedron]. Cl has 1 Sb at 2.71 Å, 1 Ag at 2.88 Å (Sb–Cl–Ag 180°) and 4 Cs at 3.95 Å.", "Formation energy: −1.279 eV per atom, from bcc Cs (space group Im-3m), fcc Ag (space group Fm-3m), rhombohedral Sb (space group R-3m) and Cl₂ molecules.", "Magnetism: no moments survive from a start with parallel spins.", "Band gap (RPBE): 1.64 eV, indirect, from X to L. The least direct gap is 2.44 eV, at a point near k = (0.72, 0.43, 0.31). Here k is in the reciprocal axes of the conventional cell."]}, "run_times": {"this_calculation": ["RPBE single point (10 atoms, 3×3×3 k-mesh, spin-polarised): 6 s on 4 vCPUs (Intel Xeon).", "RPBE relaxation, 3 runs (10 atoms): from 5 s (3×3×3 k-mesh, 2 steps) to 9 s (5×5×5 k-mesh, 2 steps) on 4 vCPUs, summing to 22 s.", "RPBE single point with band energies, 3 runs (10 atoms, 3×3×3 k-mesh): from 6 s (bands at 17 k-points) to 9 s (bands at 15 k-points) on 4 vCPUs, summing to 24 s.", "Together these used 3.5 vCPU-minutes."]}}